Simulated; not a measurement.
{"formula": "ZnTa2O6", "space_group": "Pbcn", "property": "surface energy and band edges", "of": {"face": "(1 3 1)", "termination": "2 O, with O at 0.14 Å and 2 O at 0.37 Å beneath it as cut"}, "method": {"name": "r²SCAN on a slab, with HSE06 for the band edges that are marked so", "program": "dft", "known_error": "In our tests on ten faces, ionisation energies were on average 0.4 eV off in HSE06 and 0.8 in r²SCAN, and up to 1.1 and 1.7 too low (MgO), and seven faces' affinities 0.3 and 0.4 eV off on average, and up to 0.9 and 1.2; the surface energy is untested."}, "notes": ["The band edges are the crystal's own, and leave out the face's states in the gap.", "The cut breaks 8.7 Ta–O (1.93 to 2.08 Å) and 4.3 Zn–O (1.97 to 2.35 Å) bonds per nm², for the two new faces together.", "The slab is bare and stoichiometric. A learned potential (PET-OMat) chose its cut and starting positions, from which r²SCAN relaxed it, with its middle held. A reconstruction may have been missed.", "The values leave out spin–orbit coupling.", "The remaining notes are on the crystal's structure and ground state.", "In a wide-gap oxide of Ti, V, Nb, Ta, Mo or W, the gap in r²SCAN is typically 0 to 15% below the measured edge of absorption, by our tests."], "caution": "Some of these results are doubtful; see the notes after them.", "values": {"surface_energy_J_per_m2": 1.09, "ionisation_energy_eV": 7.68, "electron_affinity_eV": 4.15, "ionisation_energy_hse06_eV": 8.51, "electron_affinity_hse06_eV": 3.82, "gap_at_face_eV": 3.17, "filled_surface_states_above_valence_top_eV": 0.36, "tensile_surface_stress_averaged_over_directions_N_per_m": 1.5, "outer_atoms_move_out_from_slab_middle_A": {"O": {"least": -0.13, "greatest": 0.19}}}, "structure": {"cell": {"a": 4.707, "b": 17.119, "c": 5.059}, "sites": [["Zn", "4c", 0, 0.1022, 0.25], ["Ta", "4c", 0, 0.444, 0.25], ["Ta", "4c", 0, 0.7802, 0.25], ["O", "8d", 0.2187, 0.4646, 0.5719], ["O", "8d", 0.2299, 0.1286, 0.5987], ["O", "8d", 0.239, 0.2106, 0.0738]], "relaxed_in": "r²SCAN", "starting_structure": "a measured one from the Crystallography Open Database", "slab": {"atoms": 216, "thickness_A": 17.7, "surface_cell": {"a": 6.91, "b": 20.18, "gamma": 82.3}}}, "ground_state": {"method": "r²SCAN", "program": "dft", "energy_above_hull_meV_per_atom": 0, "magnetic_order": "none"}, "notes_on_the_results": {"notes": ["Relaxing moves Zn atoms by up to 1.3 Å, so the values are of a face that has rearranged, and may no longer end as it was cut.", "Another cut of this face gives 1.16 J/m²."]}, "run_times": {"this_property": ["The learned potential PET-OMat, first guess at the structure, which DFT may not use (36 atoms): 11 s on 4 vCPUs (AMD EPYC).", "The learned potential PET-OMat, screening and relaxations of candidate slabs, 4 runs: from 2.4 min (at most 128 atoms, 1 face) to 14 min (at most 128 atoms, 10 faces) on 16 vCPUs (AMD EPYC), summing to 33 min.", "r²SCAN relaxation in a fixed cell, 8 runs (cell with vacuum): from 17 s (36 atoms, 16 k-points, 8 steps) to 2.6 min (216 atoms, 3 k-points, 6 steps) on 16 vCPUs (AMD EPYC), summing to 10 min.", "r²SCAN single point, 11 runs (cell with vacuum): from 12 s (36 atoms, 20 k-points) to 76 s (216 atoms, 3 k-points) on 16 vCPUs (AMD EPYC), summing to 7.8 min.", "r²SCAN single point, 4 runs (36 atoms): from 14 s (9 k-points, cell with vacuum) to 22 s (50 k-points) on 4 vCPUs (AMD EPYC), summing to 75 s.", "r²SCAN single point with band energies, 4 runs (cell with vacuum): from 58 s (72 atoms, 20 k-points, bands at 38 k-points) to 3.0 min (216 atoms, 3 k-points, bands at 11 k-points) on 16 vCPUs (AMD EPYC), summing to 8.3 min.", "r²SCAN single point with band energies (36 atoms, 18 k-points, bands at 1 k-point): 13 s on 4 vCPUs (AMD EPYC).", "HSE06 single point with band energies (36 atoms, 18 k-points, bands at 5 k-points): 48 s on 16 vCPUs (AMD EPYC).", "HSE06 single point, 2 runs (144 atoms, 2 k-points, cell with vacuum): 62 min to 2.3 h each on 32 vCPUs (Intel Xeon).", "HSE06 single point, 2 runs (cell with vacuum): 3.1 min (36 atoms, 9 k-points) and 85 min (108 atoms, 3 k-points) on 16 vCPUs (AMD EPYC).", "Together these used 147 vCPU-hours.", "These runs were for 4 cuts of its faces together."]}}